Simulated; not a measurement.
{"formula": "C16H17BrClNO2", "space_group": "P-1", "property": "Bader charges", "method": {"name": "r²SCAN+rVV10, with Bader's analysis of the density", "program": "our DFT code", "known_error": "In our tests on over 100 crystals, our DFT code's and VASP's mean charges of an element differed by 0.01 e in the median, and by about 0.3 e at most, in perchlorates, where our DFT code's match a calculation with all the electrons."}, "notes": ["Sites are numbered by element in the order of the structure's list, and are given only where an element's atoms differ by 0.05 e or more.", "A Bader charge is not an oxidation state: in a salt it's usually smaller, and in an alloy it also counts how the atoms share the space.", "Our own script averages the atoms' charges, and gives any maximum of the density on a bond between two like atoms of a non-metal or metalloid to those atoms.", "The remaining notes are on the crystal's structure and ground state.", "In a crystal of molecules, the gap in r²SCAN+rVV10 was typically 35 to 45% narrower than by G₀W₀ in our tests."], "values": {"mean_charges_e": {"C": 0.16, "H": 0.09, "O": -1.21, "N": -1.27, "Br": -0.11, "Cl": -0.29}, "charges_of_unlike_sites_e": {"C1": 0.04, "C2": -0.05, "C3": -0.14, "C4": 0.11, "C5": -0.05, "C6": 0.04, "C7": 0.06, "C8": 0.56, "C9": -0.04, "C10": -0.05, "C11": 1.53, "C12": 0.36, "C13": -0.06, "C14": 0.34, "C15": -0.04, "C16": -0.03, "H1": 0.13, "H2": 0.01, "H3": 0.03, "H4": 0.03, "H5": 0.04, "H6": 0.1, "H7": 0.03, "H8": 0.07, "H9": 0.06, "H10": 0.03, "H11": 0.05, "H12": 0.06, "H13": 0.09, "H14": 0.04, "H15": 0.04, "H16": 0.06, "H17": 0.64, "O1": -1.26, "O2": -1.16}, "mean_basin_volumes_Å3": {"C": 9.2, "H": 6.3, "O": 16.8, "N": 10.7, "Br": 38.5, "Cl": 27.4}}, "structure": {"cell": {"a": 6.313, "b": 11.227, "c": 11.265, "alpha": 78.43, "beta": 75.71, "gamma": 85.66}, "sites": [["C", "2i", -0.0111, 0.2411, 0.2032], ["C", "2i", 0.0589, 0.2052, 0.9213], ["C", "2i", 0.0664, 0.1286, 0.1948], ["C", "2i", 0.0755, 0.3487, 0.1049], ["C", "2i", 0.187, 0.3486, 0.502], ["C", "2i", 0.2378, 0.093, 0.0887], ["C", "2i", 0.2591, 0.1974, 0.9771], ["C", "2i", 0.2897, 0.315, 0.0211], ["C", "2i", 0.2751, 0.2535, 0.4408], ["C", "2i", 0.2943, 0.3866, 0.5811], ["C", "2i", 0.3788, 0.4003, 0.8964], ["C", "2i", 0.3987, 0.6296, 0.3109], ["C", "2i", 0.4203, 0.7643, 0.4626], ["C", "2i", 0.4651, 0.1984, 0.8707], ["C", "2i", 0.471, 0.1969, 0.4589], ["C", "2i", 0.4921, 0.3306, 0.5991], ["H", "2i", 0.0459, 0.6133, 0.9477], ["H", "2i", 0.0622, 0.1256, 0.879], ["H", "2i", 0.0949, 0.7919, 0.0088], ["H", "2i", 0.062, 0.2854, 0.8478], ["H", "2i", 0.0358, 0.3939, 0.4859], ["H", "2i", 0.1407, 0.7407, 0.7189], ["H", "2i", 0.1915, 0.0101, 0.0657], ["H", "2i", 0.1931, 0.2249, 0.3777], ["H", "2i", 0.2264, 0.4607, 0.6291], ["H", "2i", 0.2295, 0.6648, 0.3236], ["H", "2i", 0.2669, 0.8087, 0.4487], ["H", "2i", 0.3929, 0.0735, 0.1169], ["H", "2i", 0.3979, 0.5306, 0.3244], ["H", "2i", 0.3897, 0.8361, 0.0953], ["H", "2i", 0.4465, 0.1479, 0.8006], ["H", "2i", 0.4603, 0.8774, 0.5882], ["H", "2i", 0.5026, 0.3666, 0.1015], ["O", "2i", 0.365, 0.5118, 0.8735], ["O", "2i", 0.4601, 0.2905, 0.0848], ["N", "2i", 0.4846, 0.3277, 0.8172], ["Br", "2i", 0.0446, 1.0036, 0.6734], ["Cl", "2i", 0.113, 0.4708, 0.1814]], "relaxed_in": "r²SCAN+rVV10", "starting_structure": "a measured one from the Crystallography Open Database"}, "ground_state": {"method": "r²SCAN+rVV10", "program": "our DFT code", "energy_above_hull_meV_per_atom": 220, "magnetic_order": "none"}, "notes_on_the_results": {"notes": ["The basins leave out 4% of the cell, where the density is under 0.001 electrons per bohr³.", "The remaining notes are on the crystal's structure and ground state.", "Its volume ends 7% smaller than in the measured structure from which it began. The calculation leaves out thermal and zero-point expansion."]}, "run_times": {"this_property": ["Our DFT code, r²SCAN+rVV10 single point with Bader charges (76 atoms, 60 k-points): 61 s on 16 vCPUs (Intel Xeon)."]}}